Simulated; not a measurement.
{"material": "amorphous Dy₀.₉Ta₀.₁O₀.₉₇N₀.₄₂ on GaN", "family": "amorphous insulators on GaN and silicon carbide", "design": {"channel": "GaN", "host": "Dy", "guest": "Ta", "share": 0.1, "nitrogen": 0.3}, "what": "one periodic stack of amorphous Dy₀.₉Ta₀.₁O₀.₉₇N₀.₄₂ and GaN(0001), with two interfaces", "formula": "Dy41Ga120Ta4H18N141O49", "method": "Quenched from the melt with the learned potential PET-MAD, and partly relaxed in r²SCAN (our DFT code) with the channel's inner planes held. The barriers use this stack's line-up, HSE06 edges for the channel, and dielectric-dependent PBE0 edges for the vibrating glass. The channel is two mirrored halves, whose backs are capped with hydrogen and face each other across a gap.", "check_against_measurements": {"summary": "Barriers for holes were compared with 18 photoemission values from three groups, mostly of simple oxides on GaN. A change of insulator within one group's values was 0.63 eV off, against 1.03 eV for predicting no change, but among the metal oxides alone it was hardly better than predicting no change. Barriers for electrons failed the same check (1.6 eV off, no better than no change), and oxynitrides, the interface's own dipole and the other properties are unchecked.", "properties": {"barrier for holes": {"bar": "missed, with an error in a change of 0.63 eV, where 0.5 was allowed and predicting no change gives 1.03", "least_change_taken_as_resolved": "0.65 eV"}}, "failed": {"barrier for electrons": "an error in a change of 1.63 eV, against a bar of 0.50 and 1.60 for predicting no change"}}, "known_limit": "Against 12 measured cases on GaN and SiC, ten of this method's conduction edges were within about 0.8 eV, as often high as low. MgO's was about 3 eV too low, and that of an oxide of Al and Ti 1.5 eV too high. So a change in the barrier for electrons between insulators was no better than predicting none. Where our DFT code holds a lanthanide's 4f shell in the core, it uses pslibrary's PAW files with an added f projector. That projector was set by agreement with VASP, so a repeat in VASP isn't wholly independent.", "caveats": ["The learned potential treated Dy as Y. DFT has Dy with its 4f shell in the core, so the edges leave out any 4f levels.", "By our own rule, a cell is partly crystallised if its cations' strongest Bragg peak is over half a perfect crystal's. Glassy ones have 0.15 to 0.4 of it, and some lie between.", "The hybrid's gaps of these glasses can miss those of real films by about 2 eV either way. Silica's is 9.9 eV against a measured 8.9 (Afanas'ev and Stesmans, 2000), and MgO's barriers on GaN are 2.3 eV for holes and 0.1 for electrons, against a measured 1.2 and 2.8 (Supardan and colleagues, 2019)."], "quench_ps": 13.8, "partly_crystallised": false, "strongest_bragg_peak_of_the_cations": 0.18, "barriers_ev": {"electrons": 1.468, "holes": -0.715}, "r2scan_gap_at_one_k_point_ev": 1.021, "largest_force_left_ev_angstrom": 0.039, "structure_from_learned_potential": {"lattice_angstrom": [[9.567, 5.524, 0.0], [-9.567, 5.524, 0.0], [0.0, 0.0, 48.405]], "sites_fractional": [["Ga", 0.9913, 0.5105, 0.5772], ["Ga", 0.1647, 0.8328, 0.5808], ["Ga", 0.003, 0.9965, 0.5812], ["Ga", 0.1459, 0.3229, 0.583], ["Ga", 0.3348, 0.6601, 0.5794], ["Ga", 0.3298, 0.1641, 0.5813], ["Ga", 0.4956, 0.497, 0.5792], ["Ga", 0.68, 0.8468, 0.5802], ["Ga", 0.4905, 0.9864, 0.5784], ["Ga", 0.6609, 0.3297, 0.5696], ["Ga", 0.8399, 0.651, 0.5789], ["Ga", 0.8254, 0.1769, 0.5817], ["N", 0.1707, 0.6702, 0.5667], ["N", 0.3288, 0.9983, 0.5664], ["N", 0.1649, 0.1662, 0.5674], ["N", 0.3227, 0.4879, 0.567], ["N", 0.5042, 0.8279, 0.5659], ["N", 0.4935, 0.3297, 0.5657], ["N", 0.6727, 0.668, 0.569], ["N", 0.8422, 0.0139, 0.5671], ["N", 0.6561, 0.159, 0.5658], ["N", 0.8228, 0.4917, 0.5605], ["N", 0.997, 0.8279, 0.5667], ["N", 0.9922, 0.3399, 0.5669], ["Ga", 0.1682, 0.6682, 0.5261], ["Ga", 0.3322, 0.9999, 0.5262], ["Ga", 0.1663, 0.1672, 0.5269], ["Ga", 0.3304, 0.4976, 0.5266], ["Ga", 0.5007, 0.832, 0.5258], ["Ga", 0.4964, 0.3326, 0.5248], ["Ga", 0.6679, 0.6673, 0.5269], ["Ga", 0.8355, 0.0023, 0.5266], ["Ga", 0.6663, 0.1635, 0.5247], ["Ga", 0.834, 0.501, 0.5221], ["Ga", 0.0003, 0.8335, 0.5261], ["Ga", 0.9996, 0.3339, 0.5265], ["N", 0.0, 0.5, 0.5128], ["N", 0.1667, 0.8333, 0.5128], ["N", 0.0, 0.0, 0.5128], ["N", 0.1667, 0.3333, 0.5128], ["N", 0.3333, 0.6667, 0.5128], ["N", 0.3333, 0.1667, 0.5128], ["N", 0.5, 0.5, 0.5128], ["N", 0.6667, 0.8333, 0.5128], ["N", 0.5, 0.0, 0.5128], ["N", 0.6667, 0.3333, 0.5128], ["N", 0.8333, 0.6667, 0.5128], ["N", 0.8333, 0.1667, 0.5128], ["Ga", 0.0, 0.5, 0.4723], ["Ga", 0.1667, 0.8333, 0.4723], ["Ga", 0.0, 0.0, 0.4723], ["Ga", 0.1667, 0.3333, 0.4723], ["Ga", 0.3333, 0.6667, 0.4723], ["Ga", 0.3333, 0.1667, 0.4723], ["Ga", 0.5, 0.5, 0.4723], ["Ga", 0.6667, 0.8333, 0.4723], ["Ga", 0.5, 0.0, 0.4723], ["Ga", 0.6667, 0.3333, 0.4723], ["Ga", 0.8333, 0.6667, 0.4723], ["Ga", 0.8333, 0.1667, 0.4723], ["N", 0.1667, 0.6667, 0.4591], ["N", 0.3333, 1.0, 0.4591], ["N", 0.1667, 0.1667, 0.4591], ["N", 0.3333, 0.5, 0.4591], ["N", 0.5, 0.8333, 0.4591], ["N", 0.5, 0.3333, 0.4591], ["N", 0.6667, 0.6667, 0.4591], ["N", 0.8333, 1.0, 0.4591], ["N", 0.6667, 0.1667, 0.4591], ["N", 0.8333, 0.5, 0.4591], ["N", 0.0, 0.8333, 0.4591], ["N", 1.0, 0.3333, 0.4591], ["Ga", 0.1667, 0.6667, 0.4187], ["Ga", 0.3333, 1.0, 0.4187], ["Ga", 0.1667, 0.1667, 0.4187], ["Ga", 0.3333, 0.5, 0.4187], ["Ga", 0.5, 0.8333, 0.4187], ["Ga", 0.5, 0.3333, 0.4187], ["Ga", 0.6667, 0.6667, 0.4187], ["Ga", 0.8333, 1.0, 0.4187], ["Ga", 0.6667, 0.1667, 0.4187], ["Ga", 0.8333, 0.5, 0.4187], ["Ga", 0.0, 0.8333, 0.4187], ["Ga", 1.0, 0.3333, 0.4187], ["N", 0.0, 0.5, 0.4055], ["N", 0.1667, 0.8333, 0.4055], ["N", 0.0, 0.0, 0.4055], ["N", 0.1667, 0.3333, 0.4055], ["N", 0.3333, 0.6667, 0.4055], ["N", 0.3333, 0.1667, 0.4055], ["N", 0.5, 0.5, 0.4055], ["N", 0.6667, 0.8333, 0.4055], ["N", 0.5, 0.0, 0.4055], ["N", 0.6667, 0.3333, 0.4055], ["N", 0.8333, 0.6667, 0.4055], ["N", 0.8333, 0.1667, 0.4055], ["Ga", 0.0, 0.5, 0.365], ["Ga", 0.1667, 0.8333, 0.365], ["Ga", 0.0, 0.0, 0.365], ["Ga", 0.1667, 0.3333, 0.365], ["Ga", 0.3333, 0.6667, 0.365], ["Ga", 0.3333, 0.1667, 0.365], ["Ga", 0.5, 0.5, 0.365], ["Ga", 0.6667, 0.8333, 0.365], ["Ga", 0.5, 0.0, 0.365], ["Ga", 0.6667, 0.3333, 0.365], ["Ga", 0.8333, 0.6667, 0.365], ["Ga", 0.8333, 0.1667, 0.365], ["N", 0.1667, 0.6667, 0.3518], ["N", 0.3333, 1.0, 0.3518], ["N", 0.1667, 0.1667, 0.3518], ["N", 0.3333, 0.5, 0.3518], ["N", 0.5, 0.8333, 0.3518], ["N", 0.5, 0.3333, 0.3518], ["N", 0.6667, 0.6667, 0.3518], ["N", 0.8333, 1.0, 0.3518], ["N", 0.6667, 0.1667, 0.3518], ["N", 0.8333, 0.5, 0.3518], ["N", 0.0, 0.8333, 0.3518], ["N", 1.0, 0.3333, 0.3518], ["H", 0.3333, 1.0, 0.3307], ["H", 0.1667, 0.1667, 0.3307], ["H", 0.3333, 0.5, 0.3307], ["H", 0.5, 0.8333, 0.3307], ["H", 0.6667, 0.6667, 0.3307], ["H", 0.6667, 0.1667, 0.3307], ["H", 0.8333, 0.5, 0.3307], ["H", 0.0, 0.8333, 0.3307], ["H", 1.0, 0.3333, 0.3307], ["Ga", 0.9807, 0.4849, 0.9999], ["Ga", 0.1605, 0.8264, 0.9989], ["Ga", 0.0067, 0.0085, 0.0012], ["Ga", 0.1728, 0.3445, 0.9993], ["Ga", 0.3424, 0.6823, 0.9953], ["Ga", 0.3374, 0.1695, 0.0073], ["Ga", 0.5065, 0.5055, 0.9961], ["Ga", 0.6674, 0.8392, 0.0085], ["Ga", 0.5025, 0.0197, 0.9987], ["Ga", 0.6919, 0.3449, 0.9994], ["Ga", 0.8367, 0.6719, 0.9976], ["Ga", 0.8289, 0.1688, 0.9982], ["N", 0.1625, 0.6588, 0.0107], ["N", 0.328, 0.9962, 0.0133], ["N", 0.1738, 0.1775, 0.0139], ["N", 0.3419, 0.5113, 0.0113], ["N", 0.5027, 0.8487, 0.0132], ["N", 0.5105, 0.3371, 0.0111], ["N", 0.6691, 0.6706, 0.0124], ["N", 0.838, 0.0057, 0.014], ["N", 0.6686, 0.17, 0.0143], ["N", 0.8358, 0.5157, 0.016], ["N", 0.0012, 0.838, 0.0127], ["N", 0.0004, 0.3286, 0.0131], ["Ga", 0.1659, 0.6644, 0.0521], ["Ga", 0.3325, 0.9972, 0.0543], ["Ga", 0.1662, 0.1686, 0.0547], ["Ga", 0.3349, 0.5023, 0.0522], ["Ga", 0.4974, 0.8345, 0.0541], ["Ga", 0.5042, 0.3365, 0.0535], ["Ga", 0.6677, 0.6646, 0.0538], ["Ga", 0.8358, 0.0032, 0.0546], ["Ga", 0.6671, 0.1666, 0.0539], ["Ga", 0.8342, 0.5022, 0.0547], ["Ga", 0.9996, 0.8325, 0.0531], ["Ga", 0.9999, 0.3327, 0.0534], ["N", 0.0, 0.5, 0.0669], ["N", 0.1667, 0.8333, 0.0669], ["N", 0.0, 0.0, 0.0669], ["N", 0.1667, 0.3333, 0.0669], ["N", 0.3333, 0.6667, 0.0669], ["N", 0.3333, 0.1667, 0.0669], ["N", 0.5, 0.5, 0.0669], ["N", 0.6667, 0.8333, 0.0669], ["N", 0.5, 0.0, 0.0669], ["N", 0.6667, 0.3333, 0.0669], ["N", 0.8333, 0.6667, 0.0669], ["N", 0.8333, 0.1667, 0.0669], ["Ga", 0.0, 0.5, 0.1073], ["Ga", 0.1667, 0.8333, 0.1073], ["Ga", 0.0, 0.0, 0.1073], ["Ga", 0.1667, 0.3333, 0.1073], ["Ga", 0.3333, 0.6667, 0.1073], ["Ga", 0.3333, 0.1667, 0.1073], ["Ga", 0.5, 0.5, 0.1073], ["Ga", 0.6667, 0.8333, 0.1073], ["Ga", 0.5, 0.0, 0.1073], ["Ga", 0.6667, 0.3333, 0.1073], ["Ga", 0.8333, 0.6667, 0.1073], ["Ga", 0.8333, 0.1667, 0.1073], ["N", 0.1667, 0.6667, 0.1205], ["N", 0.3333, 1.0, 0.1205], ["N", 0.1667, 0.1667, 0.1205], ["N", 0.3333, 0.5, 0.1205], ["N", 0.5, 0.8333, 0.1205], ["N", 0.5, 0.3333, 0.1205], ["N", 0.6667, 0.6667, 0.1205], ["N", 0.8333, 1.0, 0.1205], ["N", 0.6667, 0.1667, 0.1205], ["N", 0.8333, 0.5, 0.1205], ["N", 0.0, 0.8333, 0.1205], ["N", 1.0, 0.3333, 0.1205], ["Ga", 0.1667, 0.6667, 0.161], ["Ga", 0.3333, 1.0, 0.161], ["Ga", 0.1667, 0.1667, 0.161], ["Ga", 0.3333, 0.5, 0.161], ["Ga", 0.5, 0.8333, 0.161], ["Ga", 0.5, 0.3333, 0.161], ["Ga", 0.6667, 0.6667, 0.161], ["Ga", 0.8333, 1.0, 0.161], ["Ga", 0.6667, 0.1667, 0.161], ["Ga", 0.8333, 0.5, 0.161], ["Ga", 0.0, 0.8333, 0.161], ["Ga", 1.0, 0.3333, 0.161], ["N", 0.0, 0.5, 0.1742], ["N", 0.1667, 0.8333, 0.1742], ["N", 0.0, 0.0, 0.1742], ["N", 0.1667, 0.3333, 0.1742], ["N", 0.3333, 0.6667, 0.1742], ["N", 0.3333, 0.1667, 0.1742], ["N", 0.5, 0.5, 0.1742], ["N", 0.6667, 0.8333, 0.1742], ["N", 0.5, 0.0, 0.1742], ["N", 0.6667, 0.3333, 0.1742], ["N", 0.8333, 0.6667, 0.1742], ["N", 0.8333, 0.1667, 0.1742], ["Ga", 0.0, 0.5, 0.2146], ["Ga", 0.1667, 0.8333, 0.2146], ["Ga", 0.0, 0.0, 0.2146], ["Ga", 0.1667, 0.3333, 0.2146], ["Ga", 0.3333, 0.6667, 0.2146], ["Ga", 0.3333, 0.1667, 0.2146], ["Ga", 0.5, 0.5, 0.2146], ["Ga", 0.6667, 0.8333, 0.2146], ["Ga", 0.5, 0.0, 0.2146], ["Ga", 0.6667, 0.3333, 0.2146], ["Ga", 0.8333, 0.6667, 0.2146], ["Ga", 0.8333, 0.1667, 0.2146], ["N", 0.1667, 0.6667, 0.2278], ["N", 0.3333, 1.0, 0.2278], ["N", 0.1667, 0.1667, 0.2278], ["N", 0.3333, 0.5, 0.2278], ["N", 0.5, 0.8333, 0.2278], ["N", 0.5, 0.3333, 0.2278], ["N", 0.6667, 0.6667, 0.2278], ["N", 0.8333, 1.0, 0.2278], ["N", 0.6667, 0.1667, 0.2278], ["N", 0.8333, 0.5, 0.2278], ["N", 0.0, 0.8333, 0.2278], ["N", 1.0, 0.3333, 0.2278], ["H", 0.3333, 1.0, 0.2489], ["H", 0.1667, 0.1667, 0.2489], ["H", 0.3333, 0.5, 0.2489], ["H", 0.5, 0.8333, 0.2489], ["H", 0.6667, 0.6667, 0.2489], ["H", 0.6667, 0.1667, 0.2489], ["H", 0.8333, 0.5, 0.2489], ["H", 0.0, 0.8333, 0.2489], ["H", 1.0, 0.3333, 0.2489], ["O", 0.5712, 0.0291, 0.8057], ["Dy", 0.6983, 0.4104, 0.8678], ["Dy", 0.4686, 0.2955, 0.9376], ["N", 0.3548, 0.9972, 0.6657], ["Dy", 0.7076, 0.2077, 0.9372], ["O", 0.9662, 0.7011, 0.9066], ["O", 0.032, 0.0387, 0.9642], ["Dy", 0.1031, 0.7631, 0.8705], ["O", 0.7248, 0.891, 0.6182], ["O", 0.8672, 0.0534, 0.6703], ["O", 0.2202, 0.4257, 0.8637], ["O", 0.4303, 0.488, 0.6723], ["Dy", 0.7949, 0.1012, 0.8201], ["O", 0.7862, 0.086, 0.9614], ["Dy", 0.9889, 0.3243, 0.8739], ["N", 0.6477, 0.3806, 0.8172], ["O", 0.807, 0.8772, 0.722], ["Dy", 0.519, 0.9646, 0.8746], ["Dy", 0.4711, 0.1359, 0.8242], ["O", 0.161, 0.8442, 0.6202], ["O", 0.3132, 0.1167, 0.7228], ["O", 0.1671, 0.3546, 0.9608], ["Dy", 0.0083, 0.0151, 0.6987], ["Dy", 0.8816, 0.9658, 0.8755], ["O", 0.6612, 0.5886, 0.8712], ["N", 0.4555, 0.5341, 0.819], ["Dy", 0.5315, 0.1496, 0.6377], ["Dy", 0.6751, 0.7463, 0.8211], ["O", 0.7275, 0.6785, 0.6592], ["O", 0.7687, 0.5589, 0.7221], ["O", 0.536, 0.1773, 0.8666], ["Dy", 0.9954, 0.1809, 0.9391], ["Ta", 0.4366, 0.0914, 0.7004], ["O", 0.7919, 0.1077, 0.8666], ["O", 0.9048, 0.446, 0.773], ["N", 0.0157, 0.9907, 0.621], ["Dy", 0.9667, 0.5134, 0.8152], ["O", 0.367, 0.8065, 0.7743], ["O", 0.8527, 0.5095, 0.6663], ["N", 0.9275, 0.569, 0.6094], ["O", 0.4743, 0.7787, 0.6682], ["Dy", 0.9136, 0.5215, 0.9339], ["N", 0.1527, 0.5259, 0.7263], ["O", 0.3854, 0.3737, 0.9057], ["O", 0.1942, 0.5768, 0.8077], ["N", 0.524, 0.4225, 0.7611], ["O", 0.1405, 0.588, 0.6659], ["Dy", 0.6406, 0.6601, 0.744], ["Dy", 0.3456, 0.9033, 0.9358], ["N", 0.4852, 0.7054, 0.7258], ["Dy", 0.651, 0.4902, 0.6833], ["N", 0.3282, 0.2222, 0.8078], ["Dy", 0.2442, 0.1685, 0.8862], ["Dy", 0.2068, 0.3884, 0.8184], ["Ta", 0.8995, 0.088, 0.6325], ["N", 0.4002, 0.7395, 0.9582], ["O", 0.0877, 0.961, 0.867], ["Dy", 0.3084, 0.7899, 0.6431], ["Dy", 0.3002, 0.3388, 0.6403], ["O", 0.8523, 0.6719, 0.959], ["Dy", 0.0935, 0.9493, 0.819], ["Dy", 0.3006, 0.5963, 0.761], ["N", 0.3425, 0.1651, 0.6209], ["Dy", 0.9839, 0.5514, 0.706], ["N", 0.8877, 0.9585, 0.8228], ["Dy", 0.7183, 0.384, 0.7515], ["Dy", 0.9216, 0.7123, 0.6427], ["O", 0.3548, 0.656, 0.6169], ["Dy", 0.3696, 0.7881, 0.8182], ["Dy", 0.3547, 0.5292, 0.9389], ["O", 0.9756, 0.3105, 0.8261], ["O", 0.5754, 0.9974, 0.9176], ["Dy", 0.2473, 0.1994, 0.7591], ["N", 0.7982, 0.1894, 0.6216], ["O", 0.1905, 0.3625, 0.7721], ["O", 0.928, 0.3281, 0.9183], ["O", 0.0945, 0.9946, 0.7751], ["N", 0.5163, 0.4977, 0.9576], ["N", 0.0827, 0.2826, 0.6223], ["Dy", 0.4523, 0.5797, 0.8688], ["O", 0.5002, 0.1031, 0.963], ["O", 0.4699, 0.9638, 0.6158], ["Dy", 0.6946, 0.6252, 0.9181], ["O", 0.52, 0.6763, 0.9106], ["O", 0.3028, 0.8261, 0.8929], ["O", 0.8474, 0.3482, 0.7201], ["O", 0.0491, 0.1642, 0.8956], ["O", 0.1563, 0.8202, 0.9608], ["Dy", 0.5758, 0.946, 0.7634], ["Dy", 0.8922, 0.9742, 0.7665], ["N", 0.6687, 0.8041, 0.7777], ["N", 0.8186, 0.8711, 0.918], ["Ta", 0.1839, 0.0149, 0.6435], ["O", 0.1809, 0.152, 0.6676], ["O", 0.2759, 0.0741, 0.9215], ["N", 0.687, 0.3961, 0.9179], ["O", 0.0562, 0.8708, 0.6724], ["O", 0.0471, 0.1492, 0.7338], ["O", 0.5608, 0.2598, 0.6801], ["O", 0.021, 0.7286, 0.8264], ["Dy", 0.6337, 0.8654, 0.9389], ["O", 0.3056, 0.9245, 0.8374], ["Dy", 0.9605, 0.4273, 0.6384], ["Dy", 0.9891, 0.3158, 0.7482], ["Dy", 0.0135, 0.8741, 0.9371], ["N", 0.8348, 0.3729, 0.9713], ["O", 0.9294, 0.4877, 0.8631], ["Ta", 0.4995, 0.4039, 0.8013], ["Dy", 0.3205, 0.5854, 0.694], ["Dy", 0.558, 0.6868, 0.6381], ["N", 0.5414, 0.8037, 0.848], ["Dy", 0.6322, 0.897, 0.6996], ["N", 0.5497, 0.0289, 0.7187], ["O", 0.8172, 0.1205, 0.7713], ["O", 0.4928, 0.4859, 0.6167]]}, "structure_after_r2scan": {"lattice_angstrom": [[9.567, 5.524, 0.0], [-9.567, 5.524, 0.0], [0.0, 0.0, 48.405]], "sites_fractional": [["Ga", 0.9921, 0.5062, 0.5781], ["Ga", 0.1657, 0.8301, 0.5813], ["Ga", 0.0044, 0.9941, 0.5817], ["Ga", 0.1454, 0.3199, 0.584], ["Ga", 0.3356, 0.6576, 0.5799], ["Ga", 0.3305, 0.1612, 0.5819], ["Ga", 0.4943, 0.4934, 0.5794], ["Ga", 0.6788, 0.8432, 0.5808], ["Ga", 0.4907, 0.9845, 0.5791], ["Ga", 0.6638, 0.3301, 0.5709], ["Ga", 0.8387, 0.6502, 0.5786], ["Ga", 0.8256, 0.1736, 0.5824], ["N", 0.1707, 0.6674, 0.5671], ["N", 0.3289, 0.9955, 0.5665], ["N", 0.1657, 0.1641, 0.5676], ["N", 0.3228, 0.4857, 0.567], ["N", 0.5046, 0.8263, 0.5662], ["N", 0.4951, 0.3277, 0.566], ["N", 0.6712, 0.6655, 0.5691], ["N", 0.8417, 0.0098, 0.5675], ["N", 0.6568, 0.1581, 0.5662], ["N", 0.8256, 0.4917, 0.5608], ["N", 0.998, 0.8252, 0.5669], ["N", 0.9921, 0.3362, 0.5671], ["Ga", 0.1682, 0.6679, 0.5265], ["Ga", 0.3322, 0.9997, 0.5265], ["Ga", 0.1666, 0.1672, 0.5273], ["Ga", 0.3302, 0.4972, 0.5268], ["Ga", 0.5007, 0.8318, 0.5262], ["Ga", 0.4968, 0.3323, 0.5253], ["Ga", 0.6676, 0.6671, 0.5271], ["Ga", 0.8355, 0.0021, 0.527], ["Ga", 0.6662, 0.1635, 0.5253], ["Ga", 0.834, 0.5007, 0.5225], ["Ga", 0.0005, 0.8333, 0.5263], ["Ga", 0.9997, 0.3335, 0.5268], ["N", 0.0, 0.5, 0.5128], ["N", 0.1667, 0.8333, 0.5128], ["N", 0.0, 0.0, 0.5128], ["N", 0.1667, 0.3333, 0.5128], ["N", 0.3333, 0.6667, 0.5128], ["N", 0.3333, 0.1667, 0.5128], ["N", 0.5, 0.5, 0.5128], ["N", 0.6667, 0.8333, 0.5128], ["N", 0.5, 0.0, 0.5128], ["N", 0.6667, 0.3333, 0.5128], ["N", 0.8333, 0.6667, 0.5128], ["N", 0.8333, 0.1667, 0.5128], ["Ga", 0.0, 0.5, 0.4723], ["Ga", 0.1667, 0.8333, 0.4723], ["Ga", 0.0, 0.0, 0.4723], ["Ga", 0.1667, 0.3333, 0.4723], ["Ga", 0.3333, 0.6667, 0.4723], ["Ga", 0.3333, 0.1667, 0.4723], ["Ga", 0.5, 0.5, 0.4723], ["Ga", 0.6667, 0.8333, 0.4723], ["Ga", 0.5, 0.0, 0.4723], ["Ga", 0.6667, 0.3333, 0.4723], ["Ga", 0.8333, 0.6667, 0.4723], ["Ga", 0.8333, 0.1667, 0.4723], ["N", 0.1667, 0.6667, 0.4591], ["N", 0.3333, 1.0, 0.4591], ["N", 0.1667, 0.1667, 0.4591], ["N", 0.3333, 0.5, 0.4591], ["N", 0.5, 0.8333, 0.4591], ["N", 0.5, 0.3333, 0.4591], ["N", 0.6667, 0.6667, 0.4591], ["N", 0.8333, 1.0, 0.4591], ["N", 0.6667, 0.1667, 0.4591], ["N", 0.8333, 0.5, 0.4591], ["N", 0.0, 0.8333, 0.4591], ["N", 1.0, 0.3333, 0.4591], ["Ga", 0.1667, 0.6667, 0.4187], ["Ga", 0.3333, 1.0, 0.4187], ["Ga", 0.1667, 0.1667, 0.4187], ["Ga", 0.3333, 0.5, 0.4187], ["Ga", 0.5, 0.8333, 0.4187], ["Ga", 0.5, 0.3333, 0.4187], ["Ga", 0.6667, 0.6667, 0.4187], ["Ga", 0.8333, 1.0, 0.4187], ["Ga", 0.6667, 0.1667, 0.4187], ["Ga", 0.8333, 0.5, 0.4187], ["Ga", 0.0, 0.8333, 0.4187], ["Ga", 1.0, 0.3333, 0.4187], ["N", 0.0, 0.5, 0.4055], ["N", 0.1667, 0.8333, 0.4055], ["N", 0.0, 0.0, 0.4055], ["N", 0.1667, 0.3333, 0.4055], ["N", 0.3333, 0.6667, 0.4055], ["N", 0.3333, 0.1667, 0.4055], ["N", 0.5, 0.5, 0.4055], ["N", 0.6667, 0.8333, 0.4055], ["N", 0.5, 0.0, 0.4055], ["N", 0.6667, 0.3333, 0.4055], ["N", 0.8333, 0.6667, 0.4055], ["N", 0.8333, 0.1667, 0.4055], ["Ga", 0.0, 0.5, 0.365], ["Ga", 0.1667, 0.8333, 0.365], ["Ga", 0.0, 0.0, 0.365], ["Ga", 0.1667, 0.3333, 0.365], ["Ga", 0.3333, 0.6667, 0.365], ["Ga", 0.3333, 0.1667, 0.365], ["Ga", 0.5, 0.5, 0.365], ["Ga", 0.6667, 0.8333, 0.365], ["Ga", 0.5, 0.0, 0.365], ["Ga", 0.6667, 0.3333, 0.365], ["Ga", 0.8333, 0.6667, 0.365], ["Ga", 0.8333, 0.1667, 0.365], ["N", 0.1667, 0.6667, 0.3518], ["N", 0.3333, 1.0, 0.3518], ["N", 0.1667, 0.1667, 0.3518], ["N", 0.3333, 0.5, 0.3518], ["N", 0.5, 0.8333, 0.3518], ["N", 0.5, 0.3333, 0.3518], ["N", 0.6667, 0.6667, 0.3518], ["N", 0.8333, 1.0, 0.3518], ["N", 0.6667, 0.1667, 0.3518], ["N", 0.8333, 0.5, 0.3518], ["N", 0.0, 0.8333, 0.3518], ["N", 1.0, 0.3333, 0.3518], ["H", 0.3333, 1.0, 0.3307], ["H", 0.1667, 0.1667, 0.3307], ["H", 0.3333, 0.5, 0.3307], ["H", 0.5, 0.8333, 0.3307], ["H", 0.6667, 0.6667, 0.3307], ["H", 0.6667, 0.1667, 0.3307], ["H", 0.8333, 0.5, 0.3307], ["H", 0.0, 0.8333, 0.3307], ["H", 1.0, 0.3333, 0.3307], ["Ga", 0.9796, 0.4837, 0.9994], ["Ga", 0.1605, 0.8266, 0.999], ["Ga", 0.0058, 0.0072, 0.0014], ["Ga", 0.1722, 0.3431, 0.9993], ["Ga", 0.3413, 0.681, 0.9954], ["Ga", 0.3378, 0.1688, 0.0067], ["Ga", 0.5058, 0.5041, 0.9961], ["Ga", 0.6679, 0.8408, 0.0079], ["Ga", 0.5023, 0.0188, 0.9986], ["Ga", 0.691, 0.3435, 0.9991], ["Ga", 0.837, 0.6711, 0.9975], ["Ga", 0.8276, 0.1703, 0.9975], ["N", 0.1617, 0.6584, 0.0108], ["N", 0.3284, 0.9961, 0.0134], ["N", 0.1743, 0.1766, 0.0139], ["N", 0.3412, 0.51, 0.0115], ["N", 0.5025, 0.8481, 0.0132], ["N", 0.5106, 0.3364, 0.0115], ["N", 0.6696, 0.6717, 0.0121], ["N", 0.8382, 0.0067, 0.014], ["N", 0.6678, 0.1691, 0.0144], ["N", 0.8357, 0.5147, 0.0159], ["N", 0.0008, 0.8371, 0.013], ["N", 0.0003, 0.3284, 0.0132], ["Ga", 0.1654, 0.664, 0.0519], ["Ga", 0.3325, 0.9973, 0.0541], ["Ga", 0.1666, 0.1687, 0.0543], ["Ga", 0.3347, 0.5021, 0.052], ["Ga", 0.4975, 0.8347, 0.0538], ["Ga", 0.5043, 0.3362, 0.0531], ["Ga", 0.6677, 0.665, 0.0534], ["Ga", 0.8357, 0.0033, 0.0542], ["Ga", 0.6671, 0.1666, 0.0537], ["Ga", 0.8341, 0.5022, 0.0544], ["Ga", 0.9994, 0.8323, 0.053], ["Ga", 0.9998, 0.3325, 0.0531], ["N", 0.0, 0.5, 0.0669], ["N", 0.1667, 0.8333, 0.0669], ["N", 0.0, 0.0, 0.0669], ["N", 0.1667, 0.3333, 0.0669], ["N", 0.3333, 0.6667, 0.0669], ["N", 0.3333, 0.1667, 0.0669], ["N", 0.5, 0.5, 0.0669], ["N", 0.6667, 0.8333, 0.0669], ["N", 0.5, 0.0, 0.0669], ["N", 0.6667, 0.3333, 0.0669], ["N", 0.8333, 0.6667, 0.0669], ["N", 0.8333, 0.1667, 0.0669], ["Ga", 0.0, 0.5, 0.1073], ["Ga", 0.1667, 0.8333, 0.1073], ["Ga", 0.0, 0.0, 0.1073], ["Ga", 0.1667, 0.3333, 0.1073], ["Ga", 0.3333, 0.6667, 0.1073], ["Ga", 0.3333, 0.1667, 0.1073], ["Ga", 0.5, 0.5, 0.1073], ["Ga", 0.6667, 0.8333, 0.1073], ["Ga", 0.5, 0.0, 0.1073], ["Ga", 0.6667, 0.3333, 0.1073], ["Ga", 0.8333, 0.6667, 0.1073], ["Ga", 0.8333, 0.1667, 0.1073], ["N", 0.1667, 0.6667, 0.1205], ["N", 0.3333, 1.0, 0.1205], ["N", 0.1667, 0.1667, 0.1205], ["N", 0.3333, 0.5, 0.1205], ["N", 0.5, 0.8333, 0.1205], ["N", 0.5, 0.3333, 0.1205], ["N", 0.6667, 0.6667, 0.1205], ["N", 0.8333, 1.0, 0.1205], ["N", 0.6667, 0.1667, 0.1205], ["N", 0.8333, 0.5, 0.1205], ["N", 0.0, 0.8333, 0.1205], ["N", 1.0, 0.3333, 0.1205], ["Ga", 0.1667, 0.6667, 0.161], ["Ga", 0.3333, 1.0, 0.161], ["Ga", 0.1667, 0.1667, 0.161], ["Ga", 0.3333, 0.5, 0.161], ["Ga", 0.5, 0.8333, 0.161], ["Ga", 0.5, 0.3333, 0.161], ["Ga", 0.6667, 0.6667, 0.161], ["Ga", 0.8333, 1.0, 0.161], ["Ga", 0.6667, 0.1667, 0.161], ["Ga", 0.8333, 0.5, 0.161], ["Ga", 0.0, 0.8333, 0.161], ["Ga", 1.0, 0.3333, 0.161], ["N", 0.0, 0.5, 0.1742], ["N", 0.1667, 0.8333, 0.1742], ["N", 0.0, 0.0, 0.1742], ["N", 0.1667, 0.3333, 0.1742], ["N", 0.3333, 0.6667, 0.1742], ["N", 0.3333, 0.1667, 0.1742], ["N", 0.5, 0.5, 0.1742], ["N", 0.6667, 0.8333, 0.1742], ["N", 0.5, 0.0, 0.1742], ["N", 0.6667, 0.3333, 0.1742], ["N", 0.8333, 0.6667, 0.1742], ["N", 0.8333, 0.1667, 0.1742], ["Ga", 0.0, 0.5, 0.2146], ["Ga", 0.1667, 0.8333, 0.2146], ["Ga", 0.0, 0.0, 0.2146], ["Ga", 0.1667, 0.3333, 0.2146], ["Ga", 0.3333, 0.6667, 0.2146], ["Ga", 0.3333, 0.1667, 0.2146], ["Ga", 0.5, 0.5, 0.2146], ["Ga", 0.6667, 0.8333, 0.2146], ["Ga", 0.5, 0.0, 0.2146], ["Ga", 0.6667, 0.3333, 0.2146], ["Ga", 0.8333, 0.6667, 0.2146], ["Ga", 0.8333, 0.1667, 0.2146], ["N", 0.1667, 0.6667, 0.2278], ["N", 0.3333, 1.0, 0.2278], ["N", 0.1667, 0.1667, 0.2278], ["N", 0.3333, 0.5, 0.2278], ["N", 0.5, 0.8333, 0.2278], ["N", 0.5, 0.3333, 0.2278], ["N", 0.6667, 0.6667, 0.2278], ["N", 0.8333, 1.0, 0.2278], ["N", 0.6667, 0.1667, 0.2278], ["N", 0.8333, 0.5, 0.2278], ["N", 0.0, 0.8333, 0.2278], ["N", 1.0, 0.3333, 0.2278], ["H", 0.3333, 1.0, 0.2489], ["H", 0.1667, 0.1667, 0.2489], ["H", 0.3333, 0.5, 0.2489], ["H", 0.5, 0.8333, 0.2489], ["H", 0.6667, 0.6667, 0.2489], ["H", 0.6667, 0.1667, 0.2489], ["H", 0.8333, 0.5, 0.2489], ["H", 0.0, 0.8333, 0.2489], ["H", 1.0, 0.3333, 0.2489], ["O", 0.5701, 0.0194, 0.806], ["Dy", 0.6998, 0.4056, 0.8671], ["Dy", 0.4664, 0.2906, 0.9367], ["N", 0.3509, 0.988, 0.666], ["Dy", 0.705, 0.2028, 0.9358], ["O", 0.963, 0.6969, 0.9064], ["O", 0.028, 0.032, 0.9645], ["Dy", 0.1065, 0.7658, 0.8709], ["O", 0.7223, 0.8825, 0.6189], ["O", 0.8643, 0.0431, 0.6707], ["O", 0.2156, 0.3819, 0.8642], ["O", 0.4327, 0.4811, 0.6725], ["Dy", 0.7952, 0.0924, 0.8199], ["O", 0.7804, 0.0795, 0.9616], ["Dy", 0.9837, 0.3093, 0.8737], ["N", 0.6465, 0.3738, 0.8175], ["O", 0.802, 0.8668, 0.7223], ["Dy", 0.5077, 0.9522, 0.874], ["Dy", 0.4748, 0.1298, 0.8245], ["O", 0.1574, 0.8352, 0.6205], ["O", 0.3063, 0.1006, 0.7233], ["O", 0.1633, 0.3493, 0.961], ["Dy", 0.0029, 0.0033, 0.6994], ["Dy", 0.88, 0.9558, 0.8755], ["O", 0.6576, 0.5823, 0.8713], ["N", 0.4533, 0.5197, 0.8202], ["Dy", 0.5277, 0.1424, 0.6385], ["Dy", 0.666, 0.7363, 0.8216], ["O", 0.7279, 0.6655, 0.6592], ["O", 0.7727, 0.5511, 0.7234], ["O", 0.5491, 0.174, 0.8661], ["Dy", 0.99, 0.1739, 0.9396], ["Ta", 0.4327, 0.0813, 0.701], ["O", 0.7952, 0.0982, 0.8664], ["O", 0.9061, 0.4346, 0.774], ["N", 0.0132, 0.9839, 0.6211], ["Dy", 0.9722, 0.5053, 0.8159], ["O", 0.3641, 0.7946, 0.7745], ["O", 0.8513, 0.4975, 0.6678], ["N", 0.9233, 0.5501, 0.6109], ["O", 0.4708, 0.7671, 0.6687], ["Dy", 0.9068, 0.5141, 0.9329], ["N", 0.1517, 0.5135, 0.7267], ["O", 0.3891, 0.3769, 0.9059], ["O", 0.1953, 0.5632, 0.8094], ["N", 0.522, 0.4129, 0.7609], ["O", 0.1388, 0.5812, 0.6664], ["Dy", 0.6373, 0.6497, 0.7443], ["Dy", 0.3444, 0.9059, 0.9359], ["N", 0.4819, 0.6944, 0.726], ["Dy", 0.6521, 0.4813, 0.6849], ["N", 0.3246, 0.2105, 0.8081], ["Dy", 0.2378, 0.1775, 0.8851], ["Dy", 0.2045, 0.3711, 0.8181], ["Ta", 0.8936, 0.074, 0.633], ["N", 0.3971, 0.7354, 0.9585], ["O", 0.0885, 0.9596, 0.8674], ["Dy", 0.307, 0.7803, 0.6438], ["Dy", 0.3, 0.3299, 0.641], ["O", 0.8545, 0.6682, 0.9592], ["Dy", 0.0929, 0.9448, 0.8191], ["Dy", 0.2998, 0.5851, 0.7612], ["N", 0.3411, 0.1572, 0.6215], ["Dy", 0.984, 0.5422, 0.7073], ["N", 0.8856, 0.9469, 0.8231], ["Dy", 0.7197, 0.3756, 0.7525], ["Dy", 0.9228, 0.6963, 0.6441], ["O", 0.3577, 0.6512, 0.6171], ["Dy", 0.3613, 0.7788, 0.8183], ["Dy", 0.3526, 0.5245, 0.939], ["O", 0.9757, 0.3008, 0.8264], ["O", 0.5704, 0.9929, 0.9172], ["Dy", 0.2456, 0.1887, 0.7592], ["N", 0.7968, 0.1779, 0.6221], ["O", 0.1884, 0.3513, 0.7722], ["O", 0.9243, 0.3206, 0.9183], ["O", 0.0925, 0.9852, 0.7754], ["N", 0.5123, 0.4914, 0.9579], ["N", 0.0843, 0.2792, 0.6228], ["Dy", 0.4465, 0.5633, 0.8688], ["O", 0.4998, 0.1038, 0.9633], ["O", 0.4673, 0.9572, 0.6162], ["Dy", 0.6902, 0.6208, 0.9173], ["O", 0.5162, 0.671, 0.9104], ["O", 0.2973, 0.818, 0.8945], ["O", 0.8454, 0.3382, 0.721], ["O", 0.0401, 0.1515, 0.8971], ["O", 0.1583, 0.8254, 0.9613], ["Dy", 0.5742, 0.9351, 0.764], ["Dy", 0.8889, 0.9614, 0.7668], ["N", 0.6636, 0.7924, 0.778], ["N", 0.8138, 0.864, 0.9183], ["Ta", 0.1808, 0.0053, 0.6441], ["O", 0.177, 0.1417, 0.6678], ["O", 0.2783, 0.0796, 0.9208], ["N", 0.6859, 0.3918, 0.9178], ["O", 0.0562, 0.862, 0.6728], ["O", 0.0447, 0.1368, 0.7344], ["O", 0.5567, 0.2512, 0.681], ["O", 0.0377, 0.7263, 0.8266], ["Dy", 0.6267, 0.8592, 0.9378], ["O", 0.3164, 0.9228, 0.8407], ["Dy", 0.9597, 0.4143, 0.6398], ["Dy", 0.9873, 0.3035, 0.7489], ["Dy", 0.0102, 0.8691, 0.9366], ["N", 0.8327, 0.3666, 0.9715], ["O", 0.9265, 0.4756, 0.8633], ["Ta", 0.4968, 0.3928, 0.8012], ["Dy", 0.3181, 0.5743, 0.6942], ["Dy", 0.5565, 0.6749, 0.6393], ["N", 0.5305, 0.7895, 0.8481], ["Dy", 0.6249, 0.8852, 0.7004], ["N", 0.5428, 0.0176, 0.7194], ["O", 0.8163, 0.1089, 0.7719], ["O", 0.4897, 0.4776, 0.6167]]}, "definitions": "The barrier for holes is the channel's valence edge less the insulator's, and that for electrons is the insulator's conduction edge less the channel's. By our own rule, the glass's valence edge passes over one filled level for every 20 anions, which in oxides usually puts it 0.2 to 0.7 eV under the highest, and with nitrogen can put it further. Its conduction edge passes over up to as many empty levels that are spread over fewer than ten atoms.", "run_times": ["r²SCAN and HSE06 on the channel's crystal in our DFT code (4 atoms): 11 s on 16 vCPUs (Intel Xeon).", "melt, quench and vibrations of the glass with PET-MAD, 6 runs (98 atoms): 1,580 to 2,292 s each on 4 vCPUs (AMD EPYC).", "r²SCAN relaxation of the glass in our DFT code, 6 runs (98 atoms): 202 to 659 s each on 16 vCPUs (AMD EPYC, Intel Xeon).", "levels of the glass in our DFT code, once with HSE06 and twice with dielectric-dependent PBE0, 6 runs (98 atoms): 335 to 746 s each on 16 vCPUs (AMD EPYC, Intel Xeon).", "melt and quench of the insulator on the channel with PET-MAD, 10 runs (283 atoms): 900 to 1,745 s each on 16 vCPUs (AMD EPYC, Intel Xeon).", "r²SCAN relaxation of the stack in our DFT code, 10 runs (373 atoms): 430 to 2,087 s each on 16 vCPUs (AMD EPYC, Intel Xeon)."]}